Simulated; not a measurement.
{"formula": "Sr2Cu4SnGe3", "space_group": "P-4m2", "property": "Mössbauer parameters", "of": {"nucleus": "119Sn"}, "method": {"name": "r²SCAN", "program": "dft", "known_error": "In our tests its isomer shifts missed 27 measured ones by 0.12 mm/s on average, and its splittings were typically a quarter off, and too large for tin(II)."}, "notes": ["The parameters are for atoms at rest. Velocities are for the γ ray of 23.87 keV. The splitting has the sign of eQVzz, for the excited level's tabulated quadrupole moment Q of −132 mb (Stone, IAEA, INDC(NDS)-0833, 2021).", "The isomer shift is against CaSnO₃ or SnO₂, from the density at the nucleus by a straight line that is fitted to the measured shifts of 27 sites. How well it ranks similar crystals hasn't been tested.", "Spin–orbit coupling is left out, which can move the gradients at and beside Sn. In our tests it moved some heavy elements' by next to nothing, and Bi's in Bi₂Se₃ by over half."], "structure": {"cell": {"a": 4.3, "c": 10.42}, "sites": [["Sr", "2g", 0, 0.5, 0.2366], ["Cu", "1a", 0, 0, 0], ["Cu", "1b", 0.5, 0.5, 0], ["Cu", "2g", 0, 0.5, 0.643], ["Sn", "1c", 0.5, 0.5, 0.5], ["Ge", "1d", 0, 0, 0.5], ["Ge", "2g", 0, 0.5, 0.8794]], "relaxed_in": "r²SCAN", "starting_structure": "a calculated one from the Alexandria database"}, "values": {"sites": {"Sn": {"isomer_shift_mm_per_s": 1.99, "quadrupole_splitting_mm_per_s": 1.52, "Vzz_1e21_V_per_m2": -18.4, "asymmetry": 0, "Vzz_axis": "along c"}}}, "ground_state": {"method": "r²SCAN", "program": "dft", "energy_above_hull_meV_per_atom": 46, "magnetic_order": "none"}, "notes_on_the_results": {"notes": ["By Löwdin's projections, Sn's valence shell holds 1.41 s and 2.85 p electrons, of which the p orbital along the axis of Vzz holds 1.14 electrons, and the two across it 0.85 each on average. These counts move charge from anions to cations, so they compare only between sites with like neighbours, and to about 0.03 electron. In our tests such counts followed large changes of a gradient, but not always those of about 10%. In a few test crystals an s electron was worth about +3.6 mm/s of shift, and a p electron −0.4."]}, "run_times": {"this_property": ["r²SCAN single point with electric field gradients (10 atoms, 2,000 k-points): 34 s on 16 vCPUs (AMD EPYC).", "r²SCAN single point with electric field gradients (10 atoms, 968 k-points): 57 s on 4 vCPUs (AMD EPYC).", "r²SCAN single point (10 atoms, 432 k-points): 42 s on 4 vCPUs (AMD EPYC).", "Together these used 16 vCPU-minutes."]}}